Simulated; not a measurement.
{"formula": "SrGa2Ge2O8", "space_group": "P2_1/c", "property": "point defect", "of": {"defect": "Ga on Ge's site", "site": ["Ge", "4e", 0.0618, 0.0799, 0.7428]}, "method": {"name": "DD-RSH-CAM supercell at one k-point, with the atoms held where r²SCAN left them after a search in PBEsol (or, for a state with two separate holes, where PBEsol+U then moved them), and corrected for its size", "program": "VASP 6.6.1, with our DFT code for the band gap and the permittivities, and pydefect 0.10.1 for the correction", "known_error": "This sort of defect wasn't checked systematically, but donors' levels deeper than 0.1 eV were 0.4 eV from measured ones on average, and anion vacancies' 0.2 eV. No level for a second hole on a separate O was checked against measurement."}, "notes": ["VASP then ran DD-RSH-CAM on four of the defect's structures and on the perfect cell, with the atoms held. Those are the states that were stable in r²SCAN or might become so, and the hybrid hasn't tested any other charge. The valence-band top is the perfect cell's highest level, moved by r²SCAN's step from its k-point to the true top, and the gap of 7.6 eV is DD-RSH-CAM's by our DFT code. DD-RSH-CAM's share of exact exchange falls from 100% at short range to 35% at long range, which is the inverse of the crystal's electronic permittivity, and is half way between at 0.4 Å.", "In our tests on nine oxides of Zn, Cd or main-group metals, DD-RSH-CAM's gap was always wider than the measured one, by 0.7 eV on average. So this gap may be too wide, and levels may lie nearer one edge or both than is given.", "The remaining notes are on the crystal's structure and ground state.", "The gap in r²SCAN is typically 20 to 30% too narrow, by our tests."], "caution": "Some of these results are doubtful; see the notes after them.", "structure": {"cell": {"a": 8.592, "b": 9.694, "c": 9.214, "beta": 90.51}, "sites": [["Sr", "4e", 0.2499, 0.0869, 0.1152], ["Ga", "4e", 0.069, 0.6934, 0.0532], ["Ga", "4e", 0.4329, 0.0762, 0.7348], ["Ge", "4e", 0.0618, 0.0799, 0.7428], ["Ge", "4e", 0.4411, 0.6986, 0.0575], ["O", "4e", 0.0166, 0.0789, 0.3089], ["O", "4e", 0.0666, 0.6271, 0.6183], ["O", "4e", 0.0697, 0.1976, 0.6001], ["O", "4e", 0.2448, 0.075, 0.8292], ["O", "4e", 0.2614, 0.6348, 0.0022], ["O", "4e", 0.4243, 0.1981, 0.5843], ["O", "4e", 0.433, 0.6296, 0.6174], ["O", "4e", 0.4809, 0.0917, 0.3055]], "relaxed_in": "r²SCAN", "starting_structure": "a measured one from the Crystallography Open Database"}, "values": {"host_band_gap_eV": 7.6, "stable_charges": [1, 0, -1], "further_charges_may_be_stable": true, "transition_levels": [{"charges": "+1/0", "above_valence_band_eV": 2.64, "below_conduction_band_eV": 4.97}, {"charges": "0/-1", "above_valence_band_eV": 3.37, "below_conduction_band_eV": 4.23}]}, "ground_state": {"method": "r²SCAN", "program": "our DFT code", "energy_above_hull_meV_per_atom": 0, "magnetic_order": "none"}, "notes_on_the_results": {"notes": ["Charges from +1 to −1 were calculated, in a supercell of 104 atoms whose images lie 12.5 Å apart. There, at one mean-value k-point, away from Γ, VASP relaxed 13 defect structures with PBEsol, and then, with r²SCAN, the best at each charge that the defect held. A relaxation stops, often at its first step in the second functional, once it is predicted to gain under 4 meV more in the first or 8 meV in the second, and that gain is counted. One that runs out of steps may have up to 50 meV left. The size correction (after Kumagai and Oba) uses a static permittivity of 7.0 to 7.6 by axis. Of two sites it is on the one that is lowest at a charge of −1, by 0.10 eV in PBEsol. Its other charges were started only there, and on another site its levels may differ.", "At a charge of +1, DD-RSH-CAM was also run on a state with two holes on separate O atoms and parallel spins, which PBEsol and r²SCAN seldom keep. For its structure, VASP relaxed the state at a charge of 0 in PBEsol with a Hubbard U of 7 eV on O's 2p shell. It then started a second hole on each of two likely O atoms nearby, in turn, and kept the lowest result. The atoms' moves as that hole settled were added to the structure that the hybrid has at 0, and the atoms were held there. No energy here includes the U. With its holes 2.9 Å apart, and 1.8 and 1.9 Å from the defect, it lies 0.50 eV below the search's own state at a charge of +1, and so is the one that counts. The search's state has no spin, and holds both holes in an O–O bond of 1.54 Å, a peroxide. The search may have missed a peroxide on another pair of O atoms that is lower than either state. That would put the second hole's level further above the valence-band top, and could leave the charge between the two levels unstable. The separate holes were calculated on no other pair of O atoms, nor with opposed spins, so a state with two holes may lie lower than any here. Nor was a third hole started on a further O, which might add a level.", "As the Fermi level rises through the gap, the defect's charge goes from +1 to 0, then −1. (+1/0) lies 2.64 eV above the valence-band top and 4.97 eV below the conduction-band bottom. (0/−1) lies 3.37 eV above the valence-band top and 4.23 eV below the conduction-band bottom.", "Counting from the valence-band top, the study from r²SCAN's energies, in HSE06's gap of 5.1 eV, has (+1/0) unsettled at 0.02 eV; (0/−1) at 2.06 eV. That puts (0/−1) 3.09 eV below HSE06's conduction-band bottom. That study's energy at a charge of 0 isn't plain r²SCAN's, whose self-interaction tends to spread a carrier. The trapped hole's energy is taken from its orbital, as calculated in the same structure without that carrier. That study's figures are by VASP.", "At a charge of −1, it has 4 O at 1.84 Å, where Ge had 4 O at 1.75 Å. At a charge of 0, with one unpaired electron and 89% of the atoms' spin on one O, it has 4 O at 1.79 to 1.94 Å, where Ge had 4 O at 1.75 Å. At a charge of +1, with two unpaired electrons and 90% of the atoms' spin on two O, it has 4 O at 1.77 to 1.94 Å, where Ge had 4 O at 1.75 Å.", "At a charge of +1, DD-RSH-CAM leaves a force of 1.3 eV/Å, net of any in the perfect cell, on an atom, so that state might gain up to some tenths of an eV by relaxing. With self-interaction taken out, the study in r²SCAN traps a hole 2.06 eV from the valence-band top, at a charge of 0. Methods can differ by half an eV or more on such a carrier, even on one structure.", "Except in the state with two separate holes, each charge's spin was chosen at a k-point that splits degenerate levels, and in PBEsol unless another came close there, so a higher one may be the true one. Only the nearest neighbours are listed, so longer bonds may be left out."]}, "run_times": {"this_property": ["Our DFT code, r²SCAN DFPT permittivity and Born charges with their ground state (52 atoms, 16 k-points, further k-points of its own for the field's response): 74 s on 16 vCPUs (AMD EPYC).", "Our DFT code, RPA@r²SCAN dielectric matrix at one q-point with its ground state (52 atoms, 1 k-point, 3,201 empty bands, 100 eV screening cutoff): 3.0 min on 16 vCPUs (AMD EPYC).", "Our DFT code, DD-RSH-CAM single point (52 atoms, 8 k-points): 3.3 min on 32 vCPUs (AMD EPYC).", "Our DFT code, r²SCAN single point (52 atoms, 16 k-points): 18 s on 16 vCPUs (AMD EPYC).", "Our DFT code, HSE06 single point (52 atoms, 8 k-points): 2.4 min on 32 vCPUs (AMD EPYC).", "Our DFT code, r²SCAN single point with band energies (52 atoms, 36 k-points, bands at 4 k-points): 25 s on 16 vCPUs (AMD EPYC).", "Our DFT code, r²SCAN DFPT Γ-point phonons, permittivity and Born charges with their ground state (52 atoms, 16 k-points, further k-points of its own for the field's response): 5.2 min on 16 vCPUs (AMD EPYC).", "pydefect, finite-size charge corrections, 21 runs: 2 to 3 s each on 4 vCPUs (AMD EPYC), summing to 48 s.", "Its runs, timed or not, include those on the perfect crystal, and the semilocal search for the defect's structures."]}}